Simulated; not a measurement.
{"formula": "Rb2Ga2Sb2O7", "space_group": "P-3m1", "property": "elastic stiffness", "method": {"name": "r²SCAN, from the stresses under strains of about 1% with the atoms relaxed, at 0 K", "program": "dft", "known_error": "In our tests of r²SCAN on semiconductors and insulators without moments, the bulk modulus was typically 6% from the measured one (167 crystals), and the shear modulus 4%, mostly too high (57)."}, "notes": ["The constants are the independent ones, in Voigt's notation, with x along a and y in the plane of a and b.", "The first three moduli are a polycrystal's, as Hill's means of Reuss's and Voigt's bounds, and they give the sound speeds and the Debye temperature. The hydrostatic bulk modulus is a single crystal's, in the limit of zero pressure. The minimum conductivity is Cahill's estimate of what vibrations alone would carry in the same solid fully disordered, at high temperature, and isn't the crystal's.", "An elastically stable crystal can still have unstable vibrations.", "The values leave out spin–orbit coupling.", "The remaining notes are on the crystal's structure and ground state.", "The gap in r²SCAN is typically 20 to 30% too narrow, by our tests."], "caution": "Some of these results are doubtful; see the notes after them.", "values": {"bulk_modulus_GPa": 48.0, "shear_modulus_GPa": 21.7, "young_modulus_GPa": 56.5, "poisson_ratio": 0.3, "elastically_stable": true, "elastic_constants_GPa": {"C11": 131, "C12": 55.9, "C13": 17.9, "C33": 51.0, "C44": 10.0, "C14": -0.4}, "density_g_per_cm3": 4.46, "hydrostatic_bulk_modulus_GPa": 40.9, "bulk_modulus_bounds_GPa": [40.9, 55.1], "shear_modulus_bounds_GPa": [17.1, 26.2], "universal_anisotropy_index": 3.0, "bulk_over_shear_modulus": 2.22, "young_moduli_along_x_y_z_GPa": [104, 104, 47.6], "linear_compressibilities_along_x_y_z_per_TPa": [3.73, 3.73, 17.0], "longitudinal_sound_speed_km_per_s": 4.15, "transverse_sound_speed_km_per_s": 2.2, "mean_sound_speed_km_per_s": 2.46, "debye_temperature_K": 274, "minimum_lattice_thermal_conductivity_W_per_m_K": 0.67}, "structure": {"cell": {"a": 5.776, "c": 8.576}, "sites": [["Rb", "2d", "1/3", "2/3", 0.4073], ["Ga", "2c", 0, 0, 0.2081], ["Sb", "2d", "1/3", "2/3", 0.8403], ["O", "1a", 0, 0, 0], ["O", "6i", 0.1718, 0.8282, 0.7121]], "relaxed_in": "r²SCAN", "starting_structure": "a calculated one, made by putting other elements into a structure from the Materials Project or the Crystallography Open Database and relaxing it with the learned potential PET-OMat"}, "ground_state": {"method": "r²SCAN", "program": "dft", "energy_above_hull_meV_per_atom": 0, "magnetic_order": "none"}, "notes_on_the_results": {"notes": ["The crystal is so anisotropic that its polycrystal's shear modulus, and what follows from that, is only a rough guide."]}, "run_times": {"this_property": ["r²SCAN relaxation in a fixed cell for the elastic constants, 2 runs (13 atoms, 100 k-points): 21 s (2 steps) and 35 s (4 steps) on 4 vCPUs (Intel Xeon 6975P-C).", "r²SCAN relaxation in a fixed cell for the elastic constants, 3 runs (13 atoms, 100 k-points): from 8 s (4 steps) to 19 s (5 steps) on 16 vCPUs, summing to 43 s.", "Together these used 15 vCPU-minutes."]}}